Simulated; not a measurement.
{"formula": "AgCl", "space_group": "Fm-3m", "property": "sound speeds, the Debye temperature, and rough estimates of the thermal conductivity", "method": {"name": "Christoffel's equation for sound, starting from the crystal as relaxed in revPBE+D3", "program": "dft", "run_in": "revPBE+D3", "by_quantity": ["Debye temperature, longitudinal speed of sound, transverse speed of sound: revPBE+D3, from the elastic constants"], "in_general": "The elastic constants, from strained cells in the ground state's own method, give the speeds and the Debye temperature. Cahill's model gives the conductivity of a glass, and Slack's formula a rough one for the crystal, with no scattering calculated and the anharmonicity guessed from Poisson's ratio. In our test on 51 measured crystals, with r²SCAN's elastic constants, Slack's was typically off by a factor of 2.6, either way. The ground state's own program gives the stresses. Our own scripts fit the elastic constants to them, and apply the published formulas."}, "caution": "Some of these results are doubtful; see the notes after them.", "values": {"longitudinal_sound_speed_of_a_polycrystal_in_km/s": 3.19, "shear_sound_speed_of_a_polycrystal_in_km/s": 1.14, "Debye_mean_of_the_sound_speeds_in_km/s": 1.21, "highest_sound_speed_in_any_direction_in_km/s": 3.6, "lowest_sound_speed_in_any_direction_in_km/s": 0.78, "acoustic_impedance_of_a_polycrystal_in_MRayl": 18.2, "Debye_temperature_from_the_elastic_constants_in_K": 131, "least_lattice_thermal_conductivity_at_300_K_by_Cahill's_model_in_W/(m_K)": 0.39, "lattice_thermal_conductivity_at_300_K_by_Slack's_formula_in_W/(m_K)": 0.3}, "structure": {"cell": {"a": 5.505}, "sites": [["Ag", "4a", 0, 0, 0], ["Cl", "4b", 0.5, 0.5, 0.5]], "relaxed_in": "revPBE+D3", "starting_structure": "a measured one from the Crystallography Open Database"}, "notes_on_the_results": {"notes": ["Sound, from the elastic constants by the DFT code's revPBE+D3: in a polycrystal 3.19 km/s lengthwise and 1.14 in shear, from a bulk modulus of 48.3 GPa, a shear modulus of 7.4 GPa and a density of 5.71 g/cm³. Its acoustic impedance is 18.2 MRayl.", "The three waves' speeds in km/s are 3.60, 0.78 and 0.78 along a. Over all directions they range from 0.78 to 3.60.", "Debye temperature: 131 K, from a mean speed of 1.21 km/s, which is over the single crystal's directions and weights the slowest waves most.", "Cahill's model gives 0.39 W/(m K) at 300 K for the conductivity that its lattice would have as a glass, which is roughly the least that it could have.", "Slack's formula gives 0.3 W/(m K) at 300 K, for 2 atoms in the primitive cell and a Grüneisen parameter of 2.97, which is only guessed from Poisson's ratio, 0.43. No scattering of phonons was calculated. That is under the value for a glass, so one of the two estimates has failed here."]}, "run_times": {"this_calculation": ["revPBE+D3 relaxation in a fixed cell for the elastic constants, 2 runs (2 atoms, 432 k-points, 1 step): 3 s each on 4 vCPUs (Intel Xeon)."]}}